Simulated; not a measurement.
{"formula": "InSbS4", "space_group": "P2/m", "property": "electric field gradients and quadrupole couplings", "method": {"name": "r²SCAN+rVV10", "program": "dft", "known_error": "In our tests on 74 crystals, 83 quadrupole couplings of various elements lay typically 10% from the measured ones, and within 25% four times in five, though small ones can be far off."}, "notes": ["The gradients are for atoms at rest. Vzz is the tensor's principal value of largest size. A coupling is the size of eQVzz/h, for the isotope's tabulated quadrupole moment Q (Stone, IAEA, INDC(NDS)-0833, 2021). A site's number counts its element's sites in the structure's order.", "Spin–orbit coupling is left out, which can move the gradients at and beside In and Sb. In our tests it moved some heavy elements' by next to nothing, and Bi's in Bi₂Se₃ by over half.", "The remaining notes are on the crystal's structure and ground state.", "Without spin–orbit coupling, a narrow gap in r²SCAN+rVV10 of a compound of Sb, Te, Hg or Tl can be too wide as well as too narrow."], "values": {"sites": {"In": {"Vzz_1e21_V_per_m2": 3.81, "asymmetry": 0.17, "isotope": "115In", "quadrupole_coupling_size_MHz": 71.2, "highest_NQR_line_MHz": 11.8}, "Sb": {"Vzz_1e21_V_per_m2": -6.42, "asymmetry": 0.15, "Vzz_axis": "towards a neighbouring S", "isotope": "121Sb", "quadrupole_coupling_size_MHz": 84.4, "highest_NQR_line_MHz": 25.2}, "S1": {"Vzz_1e21_V_per_m2": -10.6, "asymmetry": 0.59, "isotope": "33S", "quadrupole_coupling_size_MHz": 17.7, "highest_NQR_line_MHz": 9.36}, "S2": {"Vzz_1e21_V_per_m2": 12.1, "asymmetry": 0.11, "isotope": "33S", "quadrupole_coupling_size_MHz": 20.3, "highest_NQR_line_MHz": 10.2}}}, "structure": {"cell": {"a": 6.381, "b": 3.666, "c": 5.909, "beta": 89.8}, "sites": [["In", "1a", 0, 0, 0], ["Sb", "1e", 0.5, 0.5, 0], ["S", "2m", 0.3423, 0, 0.251], ["S", "2n", 0.1817, 0.5, 0.7544]], "relaxed_in": "r²SCAN+rVV10", "starting_structure": "a calculated one from the Alexandria database"}, "ground_state": {"method": "r²SCAN+rVV10", "program": "dft", "energy_above_hull_meV_per_atom": 66, "magnetic_order": "none"}, "notes_on_the_results": {"notes": ["By Löwdin's projections, Sb's p orbital along the axis of Vzz holds 0.83 electrons, and the two across it 0.82 each on average. These counts move charge from anions to cations, so they compare only between sites with like neighbours, and to about 0.03 electron. In our tests an imbalance of under 0.2 electron followed the gradient poorly."]}, "run_times": {"this_property": ["r²SCAN+rVV10 single point with electric field gradients (6 atoms, 280 k-points): 10 s on 4 vCPUs (AMD EPYC).", "r²SCAN+rVV10 single point (6 atoms, 280 k-points): 14 s on 4 vCPUs (AMD EPYC).", "Together these used 96 vCPU-seconds."]}}